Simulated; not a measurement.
{"formula": "Cs3RbMn2Cl9", "space_group": "P-3m1", "property": "orbital make-up of the electronic states", "method": {"name": "r²SCAN+U+rVV10 (U = 1.7 eV on Mn), with Löwdin's projections of the states", "program": "our DFT code", "known_error": "In our tests on eleven compounds of Cr to Ni, VASP's U, which acts on other orbitals than our DFT code's, gave the d states 1 to 9 points more of the valence edge, in one made the lowest empty state another band's, and moved the d states' centre up by up to 0.4 eV and the anion's p down by up to 0.6 in the five where those were compared, while another choice of orbitals often changes a share by 10 to 60% of itself."}, "notes": ["Our DFT code projects the states on free atoms' orbitals, made orthogonal by Löwdin's method, and our own script averages over energy, so counts and shares are approximate.", "A shell's centre is the mean energy of the middle 80% of its filled states, over all its element's atoms, and its marks are the means around their 10% and 90% points. Its count includes its share of the bonds, so a formally empty shell has one too.", "Energies are from the Fermi level, and states are counted down to −12 eV, or −17 for Cs 5p, Rb 4p and Cl 3p. A shell may have gaps between its marks, so its centre is a mean and needn't be a level. Weight in a distant band can pull a mark far out, and the centre too.", "The U lowers the filled states of the shell that it acts on and raises the empty ones, so these figures depend on its size.", "Densities of states are of both spins, and are converged to about 5%, except beside narrow peaks and in dips. Those at the Fermi level are averaged over about 0.1 eV, so beside a steep edge they take in its tail.", "The empty d shells of Cs and Rb aren't projected on, though those of Ca, Sr and Ba are. So the other atoms' figures take in part of that weight, and can read up to about a fifth higher than they would beside one of those three.", "The rest of the states lies in shells that aren't named, such as most elements' outer s, or in no orbital, as between the atoms. Most metals' empty p shells aren't projected on, so their neighbours' counts and shares take in part of that weight.", "These states are calculated without spin–orbit coupling, which would split Cs 5p and Rb 4p.", "The remaining notes are on the crystal's structure and ground state.", "r²SCAN+U+rVV10 can choose the wrong magnetic order, or give one to a crystal that really has none."], "caution": "The crystal's structure or ground state is in some doubt; see the notes after the results.", "structure": {"cell": {"a": 7.279, "c": 9.845}, "sites": [["Cs", "1a", 0, 0, 0], ["Cs", "2d", "1/3", "2/3", 0.3026], ["Rb", "1b", 0, 0, 0.5], ["Mn", "2d", "1/3", "2/3", 0.8503], ["Cl", "3e", 0.5, 0, 0], ["Cl", "6i", 0.1759, 0.8241, 0.715]], "relaxed_in": "r²SCAN+U+rVV10 (U = 1.7 eV on Mn)", "starting_structure": "a calculated one from the Alexandria database"}, "values": {"filled_shells": {"Cs 5p": {"electrons_per_atom": 6.0, "centre_eV": -7.0, "lower_mark_eV": -7.2, "upper_mark_eV": -6.5}, "Rb 4p": {"electrons_per_atom": 6.0, "centre_eV": -9.54, "lower_mark_eV": -9.6, "upper_mark_eV": -9.4}, "Mn 3d": {"electrons_per_atom": 5.1, "centre_eV": -3.68, "lower_mark_eV": -4.6, "upper_mark_eV": -1.4}, "Cl 3p": {"electrons_per_atom": 5.7, "centre_eV": -2.23, "lower_mark_eV": -4.1, "upper_mark_eV": -1.2}}, "states_at_the_fermi_level_per_eV_per_atom": 0.19, "mean_states_per_eV_per_atom_in_ranges_from_the_fermi_level": {"−1.5 to 0 eV": 0.56, "−0.3 to 0 eV": 0.097, "0 to 0.3 eV": 0.22, "0 to 1.5 eV": 0.044}, "shares_at_the_fermi_level_percent": {"Cl 3p": 65, "Mn 3d": 33, "the rest": 2}, "states_at_the_fermi_level_per_eV_per_atom_of_its_element": {"Mn 3d": 0.48, "Cl 3p": 0.21}}, "ground_state": {"method": "r²SCAN+U+rVV10", "program": "our DFT code", "energy_above_hull_meV_per_atom": 34, "magnetic_order": "ferromagnetic", "kind_of_order_is_decided_in_this_method": false}, "notes_on_the_results": {"notes": ["Within 1.5 eV of the Fermi level the density of states, per eV and atom and averaged over about 0.1 eV, is highest (1.87) at the lower end of that range. Within 1.5 eV of the Fermi level it is lowest (0.000) at the upper end of that range.", "The remaining notes are on the crystal's structure and ground state.", "The magnetic order is undecided, since the lowest states are too close to rank with confidence.", "The electrons with a U may settle in several states, and this is the lowest that a search found in this cell.", "The ground state's Fermi level lies about 0.2 eV below a gap of about 3.3 eV, with 1 hole between them for every 15 atoms.", "The crystal comes out as a metal with its U, which suits insulators: a U favours moments, and an order of charges or orbitals that would open a gap can be missed."]}, "run_times": {"this_property": ["Our DFT code, r²SCAN+U+rVV10 single point with density of states (15 atoms, 144 k-points, 847-point k-mesh for the density of states, spin-polarised): 37 s on 16 vCPUs (AMD EPYC)."]}}